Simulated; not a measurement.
{"formula": "C17H13ClCuN4O4", "space_group": "P-1", "property": "orbital make-up of the electronic states", "method": {"name": "r²SCAN+rVV10, with Löwdin's projections of the states", "program": "our DFT code", "known_error": "In our tests on 61 crystals, our DFT code and VASP agreed within 0.05 eV on a centre and 1 point on a share nine times in ten, but another choice of orbitals often changes a share by 10 to 60% of itself, and typically moves a centre by 0.1 eV, or by 0.3 for an early metal's d and 0.7 for a metal's p."}, "notes": ["Our DFT code projects the states on free atoms' orbitals, made orthogonal by Löwdin's method, and our own script averages over energy, so counts and shares are approximate.", "A shell's centre is the mean energy of the middle 80% of its filled states, over all its element's atoms, and its marks are the means around their 10% and 90% points. Its count includes its share of the bonds, so a formally empty shell has one too.", "Energies are from the valence-band top, and states are counted down to −12 eV. A shell may have gaps between its marks, so its centre is a mean and needn't be a level. Weight in a distant band can pull a mark far out, and the centre too.", "The shares of the highest filled and the lowest empty state are means over any states that are degenerate with them. Those within 0.3 eV can differ, since a flatter band nearby can outweigh that state.", "The rest of the states lies in shells that aren't named, such as most elements' outer s, or in no orbital, as between the atoms. Most metals' empty p shells aren't projected on, so their neighbours' counts and shares take in part of that weight.", "The remaining notes are on the crystal's structure and ground state.", "Without a U, the gap in r²SCAN+rVV10 of a compound with moments on an open d shell can be several times too narrow.", "r²SCAN+rVV10 can choose the wrong magnetic order, or give one to a crystal that really has none."], "caution": "Some of these results are doubtful; see the notes after them.", "structure": {"cell": {"a": 8.789, "b": 8.982, "c": 10.923, "alpha": 103.15, "beta": 104.21, "gamma": 97.13}, "sites": [["Cu", "2i", 0.2351, 0.0765, 0.2743], ["C", "2i", 0.0248, 0.1512, 0.132], ["C", "2i", 0.0811, 0.6434, 0.3234], ["C", "2i", 0.0956, 0.7871, 0.2987], ["C", "2i", 0.11, 0.651, 0.9569], ["C", "2i", 0.1178, 0.8013, 0.9412], ["C", "2i", 0.2112, 0.7679, 0.6536], ["C", "2i", 0.2191, 0.5833, 0.3608], ["C", "2i", 0.2473, 0.6035, 0.0157], ["C", "2i", 0.2628, 0.9071, 0.9872], ["C", "2i", 0.2657, 0.91, 0.6366], ["C", "2i", 0.3201, 0.6747, 0.6912], ["C", "2i", 0.3651, 0.6705, 0.3734], ["C", "2i", 0.3718, 0.8176, 0.3485], ["C", "2i", 0.3908, 0.7096, 0.0566], ["C", "2i", 0.4007, 0.8604, 0.0443], ["C", "2i", 0.4303, 0.9572, 0.6556], ["C", "2i", 0.4797, 0.7291, 0.7102], ["O", "2i", 0.0066, 0.0255, 0.1662], ["O", "2i", 0.163, 0.2347, 0.1673], ["O", "2i", 0.3337, 0.2536, 0.8702], ["O", "2i", 0.4731, 0.4596, 0.8516], ["N", "2i", 0.2383, 0.8734, 0.3103], ["N", "2i", 0.4614, 0.3376, 0.8842], ["N", "2i", 0.465, 0.1325, 0.3076], ["N", "2i", 0.4795, 0.0988, 0.6357], ["H", "2i", -0.0077, 0.8383, 0.2687], ["H", "2i", -0.0038, 0.5711, 0.9192], ["H", "2i", 0.0363, 0.4178, 0.6841], ["H", "2i", 0.0836, 0.7305, 0.6354], ["H", "2i", 0.1846, 0.9852, 0.6068], ["H", "2i", 0.2128, 0.4708, 0.382], ["H", "2i", 0.2453, 0.4868, 0.0275], ["H", "2i", 0.265, 0.0239, 0.9752], ["H", "2i", 0.2838, 0.5618, 0.7053], ["H", "2i", 0.3864, 0.1492, 0.5962], ["H", "2i", 0.4299, 0.3368, 0.2588], ["H", "2i", 0.4763, 0.6307, 0.4041], ["H", "2i", 0.5153, 0.9384, 0.081], ["Cl", "2i", 0.201, 0.2316, 0.4818]], "relaxed_in": "r²SCAN+rVV10", "starting_structure": "a measured one from the Crystallography Open Database"}, "values": {"filled_shells": {"Cu 3d": {"electrons_per_atom": 9.3, "centre_eV": -2.33, "lower_mark_eV": -4.5, "upper_mark_eV": -0.6}, "C 2p": {"electrons_per_atom": 2.6, "centre_eV": -5.38, "lower_mark_eV": -9.9, "upper_mark_eV": -1.8}, "O 2p": {"electrons_per_atom": 4.5, "centre_eV": -4.14, "lower_mark_eV": -8.6, "upper_mark_eV": -1.8}, "N 2p": {"electrons_per_atom": 3.1, "centre_eV": -6.06, "lower_mark_eV": -9.9, "upper_mark_eV": -1.6}, "H 1s": {"electrons_per_atom": 0.7, "centre_eV": -6.33, "lower_mark_eV": -10.2, "upper_mark_eV": -3.8}, "Cl 3p": {"electrons_per_atom": 5.7, "centre_eV": -1.33, "lower_mark_eV": -2.8, "upper_mark_eV": -0.6}}, "shares_within_0.3_eV_of_the_valence_band_top_percent": {"C 2p": 33, "N 2p": 22, "Cu 3d": 22, "Cl 3p": 19, "O 2p": 2, "the rest": 2}, "shares_within_0.3_eV_of_the_conduction_band_bottom_percent": {"O 2p": 30, "Cu 3d": 26, "C 2p": 20, "N 2p": 19, "H 1s": 1, "the rest": 5}, "shares_of_the_highest_filled_state_percent": {"Cu 3d": 25, "C 2p": 25, "Cl 3p": 24, "N 2p": 21, "O 2p": 3, "the rest": 2}, "shares_of_the_lowest_empty_state_percent": {"Cu 3d": 48, "O 2p": 20, "N 2p": 15, "C 2p": 9, "H 1s": 1, "the rest": 7}, "other_spins_edge_below_the_valence_band_top_eV": 0.16, "other_spins_edge_above_the_conduction_band_bottom_eV": 0.08, "top_and_bottom_have_opposite_spins": false}, "ground_state": {"method": "r²SCAN+rVV10", "program": "our DFT code", "energy_above_hull_meV_per_atom": 300, "magnetic_order": "ferromagnetic", "kind_of_order_is_decided_in_this_method": false}, "notes_on_the_results": {"notes": ["What a shell has below the lowest energy that is counted, as in the 2s bands of N, O and F, is left out, so its count can be short. That limit may run through a band here, so the marks and centres of H 1s may depend on it.", "The remaining notes are on the crystal's structure and ground state.", "The magnetic order is undecided, since the lowest states are too close to rank with confidence.", "The gap depends on the order: in r²SCAN+rVV10 and on the same k-points, another state, with opposed spins and no net moment, has a gap that is 0.07 eV wider."]}, "run_times": {"this_property": ["Our DFT code, r²SCAN+rVV10 single point with density of states (80 atoms, 3×3×3 k-mesh, 294-point k-mesh for the density of states, spin-polarised): 15 min on 16 vCPUs (Intel Xeon)."]}}